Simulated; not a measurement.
{"formula": "La2CoIr3Si4", "space_group": "P-4m2", "property": "magnetic moments under pressure", "method": {"name": "r²SCAN, from cells of slightly less and more volume with the shape and atoms relaxed, at 0 K", "program": "dft", "known_error": "In our tests of r²SCAN on three strongly magnetic metals, the net moment's fall with pressure was within 12% of the measured one in two of them, but three times too small in YFe₂, and in 29 crystals whose d ln m/d ln V was 1 or more, another meta-GGA found no magnetic order in half, and typically differed by a factor of two in the rest."}, "notes": ["The values leave out spin–orbit coupling.", "The remaining notes are on the crystal's structure and ground state.", "r²SCAN can give a metal moments that are too large, or that the real one lacks, and can choose the wrong order."], "structure": {"cell": {"a": 4.127, "c": 10.213}, "sites": [["La", "2g", 0, 0.5, 0.2441], ["Co", "1a", 0, 0, 0], ["Ir", "1b", 0.5, 0.5, 0], ["Ir", "1c", 0.5, 0.5, 0.5], ["Ir", "1d", 0, 0, 0.5], ["Si", "2g", 0, 0.5, 0.622], ["Si", "2g", 0, 0.5, 0.8867]], "relaxed_in": "r²SCAN", "starting_structure": "a guess, made by putting other elements into another crystal's structure, and relaxing or resizing it with learned potentials"}, "values": {"log_moment_slope_with_log_volume": 2.42, "hydrostatic_bulk_modulus_GPa": 138}, "ground_state": {"method": "r²SCAN", "program": "dft", "energy_above_hull_meV_per_atom": 0, "magnetic_order": "antiferromagnetic"}, "notes_on_the_results": {"notes": ["With 2% less and more volume (steps of 0.02 in ln V), and the shape and atoms relaxed, in the same magnetic order, the pressure changes by +2.92 and −2.58 GPa, which is a bulk modulus of 138 GPa. Each 1% of volume changes a by 0.24% and c by 0.51%.", "The integral of the spin density's size, which is 0.14 μB per atom, changes by −4.85% when squeezed and by +4.81% when stretched, so d ln m/d ln V is 2.42."]}, "run_times": {"this_property": ["r²SCAN relaxation in a fixed cell, 7 runs (40 atoms, 144 k-points, spin-polarised): from 2.4 min (2 steps) to 4.6 min (5 steps) on 16 vCPUs (AMD EPYC), summing to 22 min."]}}